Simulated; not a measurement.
{"formula": "CuC5NH3I4", "space_group": "P-1", "property": "Bader charges", "method": {"name": "r²SCAN+rVV10, with Bader's analysis of the density", "program": "our DFT code", "known_error": "In our tests on over 100 crystals, our DFT code's and VASP's mean charges of an element differed by 0.01 e in the median, and by about 0.3 e at most, in perchlorates, where our DFT code's match a calculation with all the electrons."}, "notes": ["Sites are numbered by element in the order of the structure's list, and are given only where an element's atoms differ by 0.05 e or more.", "A Bader charge is not an oxidation state: in a salt it's usually smaller, and in an alloy it also counts how the atoms share the space.", "Our own script averages the atoms' charges, and gives any maximum of the density on a bond between two like atoms of a non-metal or metalloid to those atoms.", "The values leave out spin–orbit coupling.", "The remaining notes are on the crystal's structure and ground state.", "r²SCAN binds monovalent Cu in halides too weakly against divalent Cu and the metal, by 0.3 to 0.5 eV for each Cu atom in our tests against measurement. So it makes the real CuCl, CuBr and CuI unstable, and halides with less Cu too stable.", "r²SCAN+rVV10 puts Cu's and Ag's filled d levels too high, so such a compound's gap is typically 0.6 to 1.1 eV too narrow, and can close."], "values": {"mean_charges_e": {"Cu": 0.46, "C": 0.14, "N": -1.31, "H": 0.1, "I": -0.04}, "charges_of_unlike_sites_e": {"C1": 0.56, "C2": -0.24, "C3": 0.03, "C4": -0.24, "C5": 0.56, "I1": -0.09, "I2": 0.15, "I3": -0.37, "I4": 0.17}, "mean_basin_volumes_Å3": {"Cu": 14.5, "C": 10.6, "N": 14.0, "H": 6.1, "I": 43.4}}, "structure": {"cell": {"a": 4.148, "b": 11.149, "c": 12.092, "alpha": 79.71, "beta": 88.71, "gamma": 83.25}, "sites": [["Cu", "2i", 0.2309, 0.0809, 0.4828], ["C", "2i", 0.0134, 0.335, 0.3769], ["C", "2i", 0.0302, 0.5624, 0.7074], ["C", "2i", 0.1011, 0.4331, 0.1866], ["C", "2i", 0.2788, 0.324, 0.1705], ["C", "2i", 0.3204, 0.2248, 0.2586], ["N", "2i", 0.1861, 0.2303, 0.3598], ["H", "2i", 0.0657, 0.5115, 0.119], ["H", "2i", 0.091, 0.6646, 0.5402], ["H", "2i", 0.46, 0.139, 0.2481], ["I", "2i", 0.0706, 0.9701, 0.1134], ["I", "2i", 0.2884, 0.4, 0.6721], ["I", "2i", 0.2878, 0.8893, 0.388], ["I", "2i", 0.4727, 0.3031, 0.0133]], "relaxed_in": "r²SCAN+rVV10", "starting_structure": "a measured one from the Crystallography Open Database"}, "ground_state": {"method": "r²SCAN+rVV10", "program": "our DFT code", "energy_above_hull_meV_per_atom": 282, "magnetic_order": "none"}, "run_times": {"this_property": ["Our DFT code, r²SCAN+rVV10 single point with Bader charges (28 atoms, 81 k-points): 37 s on 16 vCPUs (AMD EPYC)."]}}